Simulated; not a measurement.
{"formula": "ScHfAu2Ga2", "space_group": "P-6m2", "property": "optical response and colour of a metal", "method": {"name": "r²SCAN", "program": "dft", "known_error": "In our tests on 21 metals, its reflectance near 633 nm missed the measured one by 4 percentage points in the median, but by 19 to 28 in copper, TiN and AuAl₂, and in an earlier test by 38 in VN."}, "notes": ["The spectrum is that of independent particles, without local fields or spin–orbit coupling. The free electrons' damping isn't calculated, but taken as 0.1 eV. The transitions between bands are smeared by 0.1 eV, and their lifetimes, which would smooth peaks and dips, are left out.", "A reflectance is a flat surface's at normal incidence, and the colour is that of its mirror reflection in daylight. They and ε are means over polarisations. The film is free-standing and has that mean ε, and the sunlight is AM1.5G. The sphere is far smaller than the wavelength, and a value for a range is a mean over photon energy.", "r²SCAN puts the filled d bands of Au too high, so any transitions from them begin too low, in a true metal by some tenths of an eV.", "The lowest plasmon is taken as the first energy at which ε₁ rises through zero with an ε₂ under 2, or under 5 if that zero is sharp. The strongest peak of energy loss can lie far higher. Over 8 eV ε₁ often grazes zero, so the plasmon can be many eV wide, and another zero could have counted. Its energy hasn't been tested against measurement."], "structure": {"cell": {"a": 4.354, "c": 6.675}, "sites": [["Sc", "1a", 0, 0, 0], ["Hf", "1b", 0, 0, 0.5], ["Au", "2h", "1/3", "2/3", 0.2842], ["Ga", "2i", "2/3", "1/3", 0.2095]], "relaxed_in": "r²SCAN", "starting_structure": "a calculated one from the Open Quantum Materials Database"}, "values": {"unscreened_plasma_energy_of_free_electrons_eV": 3.3, "least_unscreened_plasma_energy_over_polarisations_eV": 3.02, "polarisation_of_plasmon_and_onset": "along c", "lowest_plasmon_eV": 13.42, "interband_onset_eV": null, "reflectance_percent": {"450 nm": 44, "550 nm": 52, "633 nm": 55, "650 nm": 55}, "permittivity_at_633_nm": {"ε1": 2.1, "ε2": 26}, "interband_ε2": {"0.5 eV": 28, "0.75 eV": 35, "1 eV": 32, "1.25 eV": 13, "1.5 eV": 18, "2 eV": 23, "3 eV": 13, "5 eV": 11}, "colour_CIELAB": {"L*": 77, "a*": -2, "b*": 8, "C*": 8}, "sunlight_absorbed_by_an_opaque_piece_percent": 48, "daylight_through_a_10_nm_film_percent": 23, "width_of_hyperbolic_range_eV": 0.0, "absorption_of_a_small_sphere_in_water_um2_per_um3": {"400 to 700 nm": 14, "700 to 1350 nm": 5.3}, "mean_interband_ε2_from_800_to_2500_nm": 25}, "ground_state": {"method": "r²SCAN", "program": "dft", "energy_above_hull_meV_per_atom": 22, "magnetic_order": "none"}, "notes_on_the_results": {"notes": ["The free electrons' plasma energy is 3.30 eV (3.0 across c and 3.8 along c). The plasmon is given for light polarised along c, where the crystal conducts best. That polarisation's ε₁ first rises through zero at 0.67 eV, but with an ε₂ of 16 that is too damped to count as a plasmon. The lowest zero that is sharp, or has little loss, is the plasmon at 13.42 eV.", "Up to 8 eV, the mean ε₂ of the transitions between bands has local peaks of 40 at 0.8 eV and 27 at 1.9 eV. For light polarised along c, the ε₂ of the transitions between bands is already over 1 at 0.3 eV, the lowest energy that is looked at, so no onset is given. A clear window, in which it stays under 1 just above the plasmon, is looked for only where the plasmon lies under 5 eV.", "At 633 nm, by axis, ε is 4.1 + 21i across c and −1.8 + 36i along c. Depending on the polarisation, it reflects 51% across c and 63% along c, a contrast of 12 points.", "Between 0.5 and 5 eV, a small sphere of it in water absorbs with its most prominent peak at 1.23 eV, where its cross-section for each volume is 8.1 μm² per μm³ and ε is −0.05 + 14i for the polarisation that absorbs most. By 5 eV that cross-section has risen further, to 43. The sphere's plasmon needs ε₁ near −3.5 and a small ε₂.", "From 1.95 eV to 3.23 eV, ε₁ is negative for one polarisation and positive for another, and that is the widest of several such stretches. But to count as hyperbolic it has to be larger in size than ε₂ in both, and no such range is 0.05 eV wide. Within that stretch it comes nearest at 2.68 eV, where ε is 3.1 + 12i across c and −3.5 + 15i along c."]}, "run_times": {"this_property": ["r²SCAN single point with independent-particle optics (6 atoms, 700 k-points, 94 bands, k·p interpolation between the k-points): 97 s on 4 vCPUs (Intel Xeon)."]}}